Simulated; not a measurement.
{"formula": "TiO2", "space_group": "I4/m", "property": "band gap", "method": {"name": "HSE06, without phonons or spin–orbit coupling, but for the values that name the coupling", "program": "dft"}, "notes": ["HSE06's band edges were sought on its k-mesh, at points where the ground state's bands lie at or near their edges, and where its own levels pointed to a narrower gap. So a place that symmetry doesn't fix is usually taken from those bands, and is only rough.", "Coordinates of k are in the reciprocal axes of the conventional cell."], "structure": {"cell": {"a": 10.196, "c": 2.959}, "sites": [["Ti", "8h", 0.1413, 0.325, 0], ["O", "8h", 0.0419, 0.6632, 0], ["O", "8h", 0.291, 0.6561, 0]], "relaxed_in": "r²SCAN", "starting_structure": "a calculated one from the Open Quantum Materials Database"}, "values": {"band_gap_eV": 4.21, "gap_type": "indirect", "valence_top_at": "near k = (0.36, 0.39, 0)", "conduction_bottom_at": "near k = (1, 0, 0.2)", "least_direct_gap_eV": 4.25, "least_direct_gap_at": "near k = (1, 0, 0.18)", "band_gap_with_spin_orbit_eV": 4.21}, "measured": ["Measured on TiO2 (anatase, I41/amd): band gap 3.2 eV.", "Measured on TiO2 (phase not stated): band gap 3.0 eV (298 K).", "Measured on TiO2 (anatase, I41/amd): smallest direct gap 3.98 eV (experiment quoted from earlier work)."], "ground_state": {"method": "r²SCAN", "program": "dft", "energy_above_hull_meV_per_atom": 65, "band_gap_eV": 3.04, "magnetic_order": "none"}, "notes_on_the_results": {"notes": ["Spin–orbit coupling doesn't change the gap in r²SCAN on this structure, and so is taken not to change HSE06's.", "The remaining notes are on the crystal's structure and ground state.", "The crystal lies 65 meV per atom above another structure of this formula, a measured one (COD 7206075) in space group I4_1/amd.", "Another structure of this formula, a measured one (COD 9001681) in space group P4_2/mnm, lies 51 meV per atom below the crystal."], "on_the_method": {"known_error": "In our tests on 35 oxides of early transition metals to which it gave over 4 eV, HSE06's gap was always wider than the measured one, mostly an edge of absorption, by 1.0 eV on average."}}, "run_times": {"this_property": ["HSE06 single point with band energies (12 atoms, 40 k-points, bands at 5 k-points): 22 s on 16 vCPUs (Intel Xeon).", "r²SCAN+SOC single point with band energies (12 atoms, 81 k-points, with a search for the band edges over many further k-points): 6 s on 16 vCPUs (AMD EPYC).", "Together these used 7.5 vCPU-minutes.", "Of these, the runs added for a study of the band edges with spin–orbit coupling (methods run: r²SCAN+SOC) used 96 vCPU-seconds.", "A calculation may also rest on runs that weren't added for it."]}}